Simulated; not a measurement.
{"material": "amorphous Al₀.₈Ge₀.₂O₁.₆ on GaN", "family": "amorphous insulators on GaN and silicon carbide", "design": {"channel": "GaN", "host": "Al", "guest": "Ge", "share": 0.2, "nitrogen": 0}, "what": "one cell of amorphous Al₀.₈Ge₀.₂O₁.₆", "formula": "Al36Ge9O72", "method": "Quenched from the melt with the learned potential PET-MAD, which also gave the vibrations, and relaxed with its cell in r²SCAN (our DFT code). The gap with vibrations is from one snapshot, so its difference from the gap at rest is noisy. A gap is at Γ. It passes over one filled level for every 20 anions, and up to as many empty ones that are spread over fewer than ten atoms. Our DFT code is version 0.2.0, and VASP is version 6.6.1, in our patched build r10. PET-MAD gives forces in two ways, as the gradient of its energy and by a quicker direct prediction, which needn't agree with it. This cell was quenched with the gradient, and the glasses in the method's own check against measurements with the direct forces. The optical permittivity is from r²SCAN in VASP.", "check_against_measurements": {"summary": "Barriers for holes were compared with 18 photoemission values from three groups, mostly of simple oxides on GaN. A change of insulator within one group's values was 0.63 eV off, against 1.03 eV for predicting no change, but among the metal oxides alone it was hardly better than predicting no change. Barriers for electrons failed the same check (1.6 eV off, no better than no change), and oxynitrides, the interface's own dipole and the other properties are unchecked.", "properties": {"barrier for holes": {"bar": "missed, with an error in a change of 0.63 eV, where 0.5 was allowed and predicting no change gives 1.03", "least_change_taken_as_resolved": "0.65 eV"}}, "failed": {"barrier for electrons": "an error in a change of 1.63 eV, against a bar of 0.50 and 1.60 for predicting no change"}}, "known_limit": "Against 12 measured cases on GaN and SiC, ten of this method's conduction edges were within about 0.8 eV, as often high as low. MgO's was about 3 eV too low, and that of an oxide of Al and Ti 1.5 eV too high. So a change in the barrier for electrons between insulators was no better than predicting none.", "caveats": ["By our own rule, a cell is partly crystallised if its cations' strongest Bragg peak is over half a perfect crystal's. Glassy ones have 0.15 to 0.4 of it, and some lie between.", "The hybrid's gaps of these glasses can miss those of real films by about 2 eV either way. Silica's is 9.9 eV against a measured 8.9 (Afanas'ev and Stesmans, 2000), and MgO's barriers on GaN are 2.3 eV for holes and 0.1 for electrons, against a measured 1.2 and 2.8 (Supardan and colleagues, 2019)."], "quench_ps": 13.8, "partly_crystallised": false, "density_g_cm3": 3.228, "optical_permittivity_zz": 2.678, "gap_ev": {"r2scan": 3.929, "hse06": 5.09, "dielectric_dependent_pbe0": 7.134, "dielectric_dependent_pbe0_with_vibrations": 6.68}, "cations": {"Al": {"anions_around": 4.611, "median_bond_angstrom": 1.817}, "Ge": {"anions_around": 4.333, "median_bond_angstrom": 1.771}}, "largest_force_left_ev_angstrom": 0.024, "structure_from_learned_potential": {"lattice_angstrom": [[11.267, 0.0, 0.0], [0.0, 11.267, 0.0], [0.0, 0.0, 11.267]], "sites_fractional": [["O", 0.3079, 0.1046, 0.5807], ["Al", 0.455, 0.4323, 0.9366], ["O", 0.6825, 0.2322, 0.7632], ["O", 0.192, 0.9734, 0.1073], ["Al", 0.6016, 0.2601, 0.2537], ["O", 0.2124, 0.2502, 0.7787], ["Al", 0.8071, 0.1476, 0.9183], ["O", 0.8007, 0.7847, 0.849], ["O", 0.6837, 0.6175, 0.1743], ["Al", 0.2994, 0.9323, 0.9926], ["O", 0.3141, 0.3237, 0.4448], ["O", 0.4993, 0.7706, 0.4218], ["O", 0.3312, 0.7819, 0.9881], ["O", 0.716, 0.9563, 0.3998], ["O", 0.3705, 0.9292, 0.2408], ["O", 0.1035, 0.1524, 0.226], ["O", 0.4093, 0.6628, 0.687], ["O", 0.9883, 0.3672, 0.1293], ["Al", 0.9108, 0.027, 0.6717], ["Al", 0.0403, 0.2092, 0.5426], ["O", 0.5445, 0.308, 0.955], ["O", 0.8755, 0.0621, 0.815], ["O", 0.9144, 0.9781, 0.2599], ["O", 0.47, 0.5183, 0.5124], ["O", 0.1655, 0.5507, 0.0829], ["Al", 0.724, 0.5119, 0.2791], ["Ge", 0.786, 0.2693, 0.6525], ["O", 0.6043, 0.7966, 0.9936], ["Al", 0.3347, 0.1899, 0.703], ["Al", 0.6895, 0.7666, 0.1279], ["O", 0.0652, 0.39, 0.9046], ["Al", 0.4995, 0.5405, 0.6704], ["O", 0.9444, 0.512, 0.496], ["Al", 0.2267, 0.2314, 0.3228], ["Al", 0.5371, 0.2789, 0.7778], ["O", 0.4541, 0.9906, 0.0164], ["O", 0.2688, 0.7369, 0.2737], ["Al", 0.8867, 0.4495, 0.8385], ["O", 0.0476, 0.7586, 0.9294], ["Ge", 0.2581, 0.6569, 0.6995], ["O", 0.8785, 0.566, 0.9405], ["O", 0.8484, 0.7766, 0.0896], ["O", 0.6345, 0.6048, 0.628], ["Al", 0.2713, 0.2325, 0.9374], ["O", 0.6203, 0.4124, 0.2109], ["Al", 0.4655, 0.7227, 0.0187], ["O", 0.8877, 0.699, 0.3127], ["Al", 0.0795, 0.3296, 0.7489], ["O", 0.5278, 0.2935, 0.3899], ["Al", 0.5314, 0.551, 0.1711], ["Al", 0.0276, 0.0772, 0.3391], ["O", 0.1187, 0.3489, 0.5845], ["O", 0.3478, 0.1701, 0.0622], ["O", 0.4268, 0.5205, 0.2834], ["O", 0.6595, 0.0898, 0.9644], ["Al", 0.5749, 0.6448, 0.4849], ["Al", 0.4152, 0.7859, 0.2886], ["O", 0.0838, 0.5486, 0.2865], ["O", 0.8641, 0.6581, 0.6337], ["O", 0.0779, 0.7925, 0.1889], ["O", 0.5407, 0.1502, 0.1637], ["O", 0.4836, 0.5617, 0.0182], ["Al", 0.1849, 0.4884, 0.9373], ["Ge", 0.1131, 0.4295, 0.1815], ["O", 0.4133, 0.1754, 0.8427], ["O", 0.306, 0.3891, 0.9578], ["O", 0.1484, 0.16, 0.4374], ["Ge", 0.4262, 0.4185, 0.3992], ["O", 0.0135, 0.4809, 0.7317], ["O", 0.7642, 0.3491, 0.5141], ["Al", 0.4242, 0.1861, 0.4798], ["Al", 0.9887, 0.2788, 0.0012], ["Al", 0.9311, 0.8191, 0.2272], ["O", 0.1283, 0.1978, 0.9885], ["O", 0.5788, 0.8895, 0.6157], ["O", 0.8536, 0.434, 0.3052], ["O", 0.196, 0.969, 0.878], ["O", 0.5221, 0.0574, 0.4822], ["O", 0.4925, 0.4375, 0.7833], ["Al", 0.826, 0.2906, 0.3801], ["Al", 0.6084, 0.9542, 0.0219], ["Al", 0.1584, 0.6617, 0.1988], ["Ge", 0.4617, 0.9139, 0.5206], ["O", 0.051, 0.0547, 0.5928], ["O", 0.1276, 0.9523, 0.3704], ["O", 0.354, 0.1425, 0.3248], ["Ge", 0.1104, 0.8547, 0.8204], ["O", 0.9502, 0.2512, 0.6771], ["O", 0.6986, 0.5727, 0.4212], ["O", 0.7407, 0.1915, 0.2872], ["O", 0.7861, 0.1181, 0.5889], ["O", 0.9422, 0.1971, 0.4148], ["O", 0.3115, 0.8955, 0.4989], ["O", 0.4612, 0.2566, 0.6347], ["Al", 0.1972, 0.0147, 0.5077], ["Al", 0.777, 0.5323, 0.5832], ["Al", 0.9414, 0.5628, 0.3508], ["Al", 0.3983, 0.0803, 0.1896], ["O", 0.1842, 0.5956, 0.5726], ["O", 0.2279, 0.5744, 0.8236], ["O", 0.2072, 0.7996, 0.7136], ["O", 0.6831, 0.9262, 0.1616], ["O", 0.9258, 0.1312, 0.0424], ["O", 0.8598, 0.3058, 0.9111], ["O", 0.7901, 0.4336, 0.7124], ["Al", 0.7569, 0.0231, 0.2733], ["Al", 0.6866, 0.9926, 0.5448], ["O", 0.4973, 0.7189, 0.1761], ["O", 0.8084, 0.9102, 0.6176], ["Al", 0.5028, 0.1611, 0.9983], ["Ge", 0.8977, 0.717, 0.9497], ["Al", 0.2045, 0.8901, 0.2467], ["Al", 0.0794, 0.0886, 0.0856], ["Ge", 0.8516, 0.7906, 0.7022], ["Ge", 0.0663, 0.4985, 0.5878], ["O", 0.9885, 0.8752, 0.7249], ["O", 0.2334, 0.356, 0.2302]]}, "structure_after_r2scan": {"lattice_angstrom": [[11.658, -0.151, 0.038], [-0.151, 10.232, -0.436], [0.038, -0.436, 11.997]], "sites_fractional": [["O", 0.2958, 0.1406, 0.5506], ["Al", 0.4564, 0.4211, 0.9416], ["O", 0.6213, 0.197, 0.7013], ["O", 0.184, 0.9504, 0.0838], ["Al", 0.6, 0.2732, 0.2792], ["O", 0.1967, 0.2496, 0.7714], ["Al", 0.8146, 0.1445, 0.9092], ["O", 0.8091, 0.8346, 0.8627], ["O", 0.6891, 0.646, 0.223], ["Al", 0.3436, 0.9402, 0.0358], ["O", 0.2973, 0.4135, 0.4346], ["O", 0.4773, 0.8148, 0.3741], ["O", 0.3613, 0.7761, 0.9874], ["O", 0.7147, 0.9199, 0.3943], ["O", 0.3614, 0.9589, 0.1934], ["O", 0.063, 0.147, 0.1877], ["O", 0.3967, 0.634, 0.7264], ["O", 0.982, 0.3714, 0.1263], ["Al", 0.9172, 0.0419, 0.6439], ["Al", 0.0437, 0.2094, 0.5235], ["O", 0.5349, 0.2759, 0.9424], ["O", 0.8226, 0.111, 0.7647], ["O", 0.9118, 0.9564, 0.2711], ["O", 0.4667, 0.5758, 0.5181], ["O", 0.181, 0.4958, 0.0873], ["Al", 0.7539, 0.549, 0.3201], ["Ge", 0.7623, 0.2381, 0.6678], ["O", 0.6378, 0.7703, 0.9957], ["Al", 0.3132, 0.2273, 0.6792], ["Al", 0.6873, 0.7712, 0.1393], ["O", 0.0457, 0.3808, 0.8883], ["Al", 0.4777, 0.5004, 0.6721], ["O", 0.9881, 0.533, 0.4882], ["Al", 0.2521, 0.2732, 0.3619], ["Al", 0.52, 0.2555, 0.7908], ["O", 0.5022, 0.9755, 0.0075], ["O", 0.2745, 0.7334, 0.2324], ["Al", 0.8914, 0.4476, 0.8379], ["O", 0.0307, 0.8176, 0.94], ["Ge", 0.2559, 0.6661, 0.7486], ["O", 0.8784, 0.5854, 0.9264], ["O", 0.8474, 0.7737, 0.0987], ["O", 0.6206, 0.5712, 0.6552], ["Al", 0.2663, 0.1943, 0.9061], ["O", 0.6419, 0.4266, 0.2415], ["Al", 0.4907, 0.7133, 0.0163], ["O", 0.8953, 0.6477, 0.3025], ["Al", 0.0708, 0.3227, 0.7358], ["O", 0.5217, 0.3234, 0.4069], ["Al", 0.5559, 0.5547, 0.1889], ["Al", 0.0289, 0.0807, 0.3155], ["O", 0.128, 0.3511, 0.5889], ["O", 0.3488, 0.1251, 0.03], ["O", 0.4372, 0.5364, 0.2761], ["O", 0.6885, 0.096, 0.9757], ["Al", 0.5976, 0.6664, 0.5379], ["Al", 0.4112, 0.8092, 0.2492], ["O", 0.1106, 0.4851, 0.2835], ["O", 0.851, 0.6419, 0.6714], ["O", 0.0724, 0.7472, 0.1896], ["O", 0.5119, 0.1951, 0.1721], ["O", 0.5064, 0.5412, 0.0401], ["Al", 0.1843, 0.4602, 0.9412], ["Ge", 0.1246, 0.3357, 0.1582], ["O", 0.3871, 0.1649, 0.7936], ["O", 0.3126, 0.3694, 0.9388], ["O", 0.1383, 0.1842, 0.4061], ["Ge", 0.4325, 0.4702, 0.403], ["O", 0.0003, 0.4765, 0.7225], ["O", 0.7638, 0.349, 0.5408], ["Al", 0.4361, 0.2019, 0.4884], ["Al", 0.9755, 0.2905, 0.9945], ["Al", 0.9314, 0.7839, 0.2276], ["O", 0.1427, 0.241, 0.0179], ["O", 0.5743, 0.8389, 0.57], ["O", 0.8475, 0.4136, 0.3371], ["O", 0.1547, 0.045, 0.8956], ["O", 0.5233, 0.0619, 0.5071], ["O", 0.4989, 0.4292, 0.8026], ["Al", 0.8129, 0.2756, 0.4115], ["Al", 0.6471, 0.9444, 0.0149], ["Al", 0.166, 0.6122, 0.2], ["Ge", 0.4505, 0.9057, 0.4968], ["O", 0.0583, 0.036, 0.5506], ["O", 0.1421, 0.9562, 0.3379], ["O", 0.3644, 0.1588, 0.3504], ["Ge", 0.1009, 0.8971, 0.8318], ["O", 0.9669, 0.2182, 0.6584], ["O", 0.7104, 0.5937, 0.4618], ["O", 0.7184, 0.178, 0.3163], ["O", 0.7868, 0.1086, 0.5578], ["O", 0.9384, 0.1884, 0.4108], ["O", 0.3028, 0.8932, 0.5124], ["O", 0.4249, 0.3283, 0.6177], ["Al", 0.1985, 0.0114, 0.4812], ["Al", 0.7576, 0.5103, 0.6152], ["Al", 0.9735, 0.5135, 0.3451], ["Al", 0.3646, 0.1421, 0.1987], ["O", 0.1775, 0.6337, 0.6225], ["O", 0.1948, 0.58, 0.8517], ["O", 0.2259, 0.8329, 0.7765], ["O", 0.6923, 0.9446, 0.1604], ["O", 0.9456, 0.1128, 0.9836], ["O", 0.8443, 0.3157, 0.9252], ["O", 0.783, 0.4033, 0.7362], ["Al", 0.7603, 0.0073, 0.2882], ["Al", 0.6905, 0.9651, 0.5319], ["O", 0.5176, 0.7427, 0.1623], ["O", 0.8066, 0.8974, 0.6194], ["Al", 0.5193, 0.1472, 0.0241], ["Ge", 0.8924, 0.748, 0.9569], ["Al", 0.1869, 0.8739, 0.2114], ["Al", 0.0874, 0.0745, 0.0436], ["Ge", 0.8523, 0.8007, 0.7212], ["Ge", 0.0729, 0.5144, 0.5985], ["O", 0.9876, 0.9044, 0.73], ["O", 0.2589, 0.2815, 0.2147]]}, "run_times": ["r²SCAN and HSE06 on the channel's crystal in our DFT code (4 atoms): 11 s on 16 vCPUs (Intel Xeon).", "melt and quench of the insulator on the channel with PET-MAD, 10 runs (307 atoms): 769 to 2,313 s each on 16 vCPUs (AMD EPYC, Intel Xeon).", "r²SCAN relaxation of the stack in our DFT code, 10 runs (397 atoms): 311 to 1,126 s each on 16 vCPUs (AMD EPYC, Intel Xeon).", "melt, quench and vibrations of the glass with PET-MAD, on its energy's gradient, 6 runs (117 atoms): 3,536 to 3,741 s each on 4 vCPUs (AMD EPYC).", "r²SCAN relaxation of the glass in our DFT code, 6 runs (117 atoms): 115 to 601 s each on 16 vCPUs (AMD EPYC, Intel Xeon).", "levels of the glass in our DFT code, once with HSE06 and twice with dielectric-dependent PBE0, 6 runs (117 atoms): 158 to 299 s each on 16 vCPUs (AMD EPYC, Intel Xeon)."]}